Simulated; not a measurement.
{"formula": "Nb2O5", "space_group": "C2/c", "property": "vacancy", "of": {"defect": "Nb vacancy", "charge": 0}, "method": {"name": "r²SCAN supercell, relaxed in a fixed cell", "program": "dft", "known_error": "In 25 pure metals the vacancy's energy was 0.3 eV from the measured one on average and up to 1.1 eV off, and five vacancies other than O's in compounds with a gap were 0.2 to 1.1 eV too low; no alloy or metallic compound was checked, and of magnetic compounds only two oxides, whose O vacancies were 0.3 and 0.9 eV too high."}, "notes": ["It is in a supercell of 84 atoms that repeats every 10.4 Å.", "In the compound the chemical potential of Nb is at most its element's, and wherever it is lower, the vacancy costs less by as much.", "Only the neutral defect was calculated, though in a crystal with a gap a charged one may cost less.", "The remaining notes are on the crystal's structure and ground state.", "In a wide-gap oxide of Ti, V, Nb, Ta, Mo or W, the gap in r²SCAN is typically 0 to 15% below the measured edge of absorption, by our tests."], "values": {"formation_energy_with_its_atom_put_in_its_element_eV": 13.83, "the_same_with_no_atom_moved_eV": 19.13, "element_as": "bcc Nb (space group Im-3m)", "change_of_net_moment_muB": 1.0}, "structure": {"cell": {"a": 12.795, "b": 4.893, "c": 5.579, "beta": 104.56}, "sites": [["Nb", "8f", 0.1403, 0.2423, 0.251], ["O", "4e", 0, 0.1058, 0.25], ["O", "8f", 0.1099, 0.4453, 0.9733], ["O", "8f", 0.2055, 0.07, 0.6281]], "relaxed_in": "r²SCAN", "starting_structure": "a measured one from the Crystallography Open Database"}, "ground_state": {"method": "r²SCAN", "program": "dft", "energy_above_hull_meV_per_atom": 0, "magnetic_order": "none"}, "notes_on_the_results": {"notes": ["Relaxing moves the nearest atoms: 5 O by between 0.92 Å inwards and 0.22 Å outwards. That counts only the distance from the site, and the whole move is up to 2.03 Å. The distances that shorten by 0.4 Å or more, to under 3.6 Å, are 2 O–O from 2.85 to 1.34 Å, 1 Nb–O from 4.01 to 3.14 Å, 1 Nb–O from 4.52 to 3.34 Å, 1 O–O from 2.73 to 2.24 Å, 1 O–O from 4.00 to 2.57 Å and 1 O–O from 4.67 to 3.24 Å.", "The crystal's gap in r²SCAN is 3.05 eV, and the vacancy leaves 1.0 electrons in it, about 0.3 eV above the valence band, and 1.0 empty states in it, about 1.9 eV above the valence band.", "One Nb lies 6.8 Å away, about as far as the supercell reaches, yet its bond to one O, which is 5.5 Å from the defect, goes from 1.95 to 2.10 Å. So the distortion may be that of the defect and its copies together, and a lone one's may differ. A learned potential (PET-OMat) gave DFT its first guess. It also pushed the atoms around this vacancy to look for other minima, and the lowest that it reached in that way led DFT to a higher form. Six further starting structures for DFT had a new bond or two between the vacancy's anions. Those gave no clearly lower form. Also relaxed: the same site from a starting structure with bonded anions, 0.29 eV higher (its largest move is O's 1.53 Å and its shortest new contact is O–O at 1.20 Å); the same site from a pushed guess, 0.61 eV higher (its largest move is O's 1.88 Å and its shortest new contact is O–O at 1.21 Å); the same site from a starting structure with bonded anions, 1.29 eV higher (its largest move is O's 1.70 Å, its shortest new contact is O–O at 1.31 Å and its highest filled level lies about 0.9 eV above the valence band); the same site from a starting structure with bonded anions, 1.63 eV higher; the same site from a starting structure with bonded anions, 2.52 eV higher; the same site from a starting structure with bonded anions, 3.02 eV higher; the same site from the undistorted crystal, 3.14 eV higher."]}, "run_times": {"this_property": ["The learned potential PET-OMat, relaxations of a supercell with a vacancy (83 atoms, 1 defect position): 1.8 min on 16 vCPUs (Intel Xeon).", "r²SCAN relaxation in a fixed cell, 19 runs (9 k-points): from 51 s (84 atoms, 6 steps) to 4.6 min (83 atoms, spin-polarised, 13 steps) on 16 vCPUs (AMD EPYC), summing to 42 min.", "r²SCAN single point, 22 runs (83 atoms, spin-polarised): from 44 s to 2.0 min (both of those: 9 k-points) on 16 vCPUs, summing to 23 min.", "r²SCAN single point, 2 runs (14 atoms): 13 s (96 k-points) and 16 s (54 k-points) on 4 vCPUs (AMD EPYC).", "Together these used 18 vCPU-hours.", "Its runs, timed or not, include those on the perfect crystal, but not any shared ones behind its element's energy."]}}